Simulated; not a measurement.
{"formula": "Pt(SO4)2", "space_group": "C2/m", "property": "Seebeck coefficient against doping and temperature", "of": {"carriers": "holes"}, "method": {"name": "Boltzmann equation at a constant relaxation time, on r²SCAN's bands with spin–orbit coupling and without rVV10", "program": "The DFT code and BoltzTraP2 26.3.1", "known_error": "In our only tests with gaps over 1 eV in r²SCAN, on three oxides and TiCoSb, whose gaps reach 2.2 eV, it fell short of all 14 measured coefficients, typically by a third."}, "notes": ["BoltzTraP2 interpolated the bands from 145 k-points that symmetry leaves distinct, and misses further points near the edges by about 1 meV.", "Each mass is that of one parabolic band with as many holes and the same conductivity or Seebeck coefficient.", "While one sign of carrier conducts, the coefficient depends on how the relaxation time changes with energy, and not on its length. The second set of values has scattering in proportion to the density of states, which in doped crystals missed measurements by more, nearly always falling short, and sometimes had the wrong sign.", "Doping only moves the Fermi level in the static crystal's bands, which is crude at 10²¹ per cm³. Phonon drag and polarons are left out, and whether the crystal can be so doped or so heated isn't calculated.", "The remaining notes are on the crystal's structure and ground state.", "In our tests on compounds of Rh, Ir, Pd, Pt or Au with oxygen or a halogen, the gap in r²SCAN+rVV10 was typically 30 to 50% narrower than HSE06's, which may itself be too wide."], "caution": "Some of these results are doubtful; see the notes after them.", "structure": {"cell": {"a": 9.608, "b": 6.564, "c": 4.546, "beta": 100.89}, "sites": [["Pt", "2a", 0, 0, 0], ["S", "4i", 0.1972, 0, 0.6567], ["O", "4i", 0.1746, 0, 0.3194], ["O", "4i", 0.3455, 0, 0.7639], ["O", "8j", 0.115, 0.1759, 0.765]], "relaxed_in": "r²SCAN+rVV10", "starting_structure": "a calculated one from the Alexandria database"}, "values": {"net_doping_per_cm3": [1e+18, 1e+19, 1e+20, 1e+21], "seebeck_coefficient_microvolt_per_K": {"300 K": [766, 568, 370, 175], "600 K": [803, 605, 406, 203], "900 K": [816, 618, 419, 216]}, "seebeck_coefficient_with_scattering_by_density_of_states_microvolt_per_K": {"300 K": [746, 548, 353, 184], "600 K": [808, 610, 411, 211], "900 K": [821, 623, 424, 221]}, "seebeck_coefficient_by_axis_microvolt_per_K": {"best conducting": {"300 K": [776, 578, 380, 182], "600 K": [806, 608, 409, 205], "900 K": [816, 618, 419, 216]}, "second": {"300 K": [710, 511, 313, 115], "600 K": [775, 576, 378, 184], "900 K": [817, 618, 420, 226]}, "third": {"300 K": [703, 505, 307, 110], "600 K": [769, 571, 373, 179], "900 K": [813, 615, 417, 222]}}, "conductivity_over_relaxation_time_1e18_per_ohm_m_s": {"300 K": [0.0044, 0.044, 0.44, 4.3], "600 K": [0.0038, 0.038, 0.38, 3.7], "900 K": [0.0032, 0.032, 0.32, 3.1]}, "conductivity_over_relaxation_time_by_axis_1e18_per_ohm_m_s": {"best conducting": {"300 K": [0.011, 0.11, 1.1, 11], "600 K": [0.01, 0.1, 1.0, 10], "900 K": [0.0089, 0.089, 0.88, 8.5]}, "second": {"300 K": [0.0012, 0.012, 0.12, 0.89], "600 K": [0.00072, 0.0072, 0.071, 0.61], "900 K": [0.00057, 0.0057, 0.056, 0.52]}, "third": {"300 K": [0.00065, 0.0065, 0.063, 0.47], "600 K": [0.00037, 0.0037, 0.036, 0.31], "900 K": [0.00028, 0.0028, 0.028, 0.26]}}, "fermi_level_below_the_valence_band_top_eV": {"300 K": [-0.17, -0.11, -0.05, 0.02], "600 K": [-0.38, -0.27, -0.15, -0.01], "900 K": [-0.61, -0.43, -0.25, -0.06]}, "conductivity_mass_in_electron_masses": {"300 K": [6.4, 6.4, 6.4, 6.6], "600 K": [7.3, 7.3, 7.4, 7.6], "900 K": [8.7, 8.7, 8.7, 9.1]}, "seebeck_mass_in_electron_masses": {"300 K": [8.3, 8.3, 8.2, 7.7], "600 K": [5.5, 5.5, 5.5, 4.9], "900 K": [4.1, 4.1, 4.0, 3.7]}, "highest_power_factor_over_relaxation_time_1e10_W_per_m_K2_s": {"300 K": 13, "600 K": 15, "900 K": 14}, "doping_at_that_power_factor_per_cm3": {"300 K": 1e+21, "600 K": 1e+21, "900 K": 1e+21}, "seebeck_coefficient_at_that_power_factor_microvolt_per_K": {"300 K": 175, "600 K": 203, "900 K": 216}, "gap_of_these_bands_eV": 2.28}, "ground_state": {"method": "r²SCAN+rVV10", "program": "dft", "energy_above_hull_meV_per_atom": 0, "magnetic_order": "none"}, "notes_on_the_results": {"notes": ["The holes are so heavy that they may hop rather than move in bands, which the calculation assumes.", "The bands have a gap of 2.28 eV, against a gap of 2.25 eV without spin–orbit coupling.", "Within 0.3 eV of their top, the valence bands have maxima at the zone-boundary point k = (1, 0, 0) (one valley) and at the zone-boundary point k = (1, 0, −0.5) (one valley, 0.20 eV lower). Here k is in the reciprocal axes of the conventional cell. Valleys with a barrier of under 15 meV between them count as one.", "The values without an axis are for grains of all orientations side by side. In so low a symmetry the axes are the conductivity's principal ones, which are found anew at each doping and temperature. It can conduct under 5% as well along the third as it does at best, so the coefficient there is of little use.", "The highest power factor is sought among the dopings of 10¹⁷ to 10²¹ per cm³ that give the coefficient the carriers' own sign, and leave the Fermi level within 0.5 eV of the gap. At 300, 600 and 900 K it is still rising at one of those limits.", "The remaining notes are on the crystal's structure and ground state.", "Learned potentials relaxed some other structures of this formula and put them higher, and DFT didn't calculate them, so one may still be lower."]}, "run_times": {"this_property": ["r²SCAN single point, 2 runs (11 atoms): 7 s (64 k-points) and 14 s (288 k-points) on 4 vCPUs (AMD EPYC).", "r²SCAN single point with band energies (11 atoms, 64 k-points, bands at 142 k-points): 7 s on 16 vCPUs (AMD EPYC).", "r²SCAN single point with band energies, 2 runs (11 atoms, 64 k-points): 8 s (bands at 21 k-points) and 13 s (bands at 34 k-points) on 4 vCPUs (AMD EPYC).", "r²SCAN+SOC single point with band energies, 2 runs (11 atoms, 64 k-points): 13 s (bands at 89 k-points) and 14 s (bands at 96 k-points) on 16 vCPUs (AMD EPYC).", "BoltzTraP2, band interpolation and Boltzmann transport (11 atoms, 7 bands, 145 irreducible k-points): 5 s on 4 vCPUs (AMD EPYC).", "BoltzTraP2, band interpolation and search for valleys (11 atoms, 7 bands, 145 irreducible k-points): 3 s on 4 vCPUs (AMD EPYC).", "Together these used 12 vCPU-minutes."]}}